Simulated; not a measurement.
{"material": "amorphous Hf₀.₉Al₀.₁O₁.₉₅ on InAlAs₂", "family": "amorphous insulators on silicon, germanium and other cubic channels", "design": {"channel": "InAlAs2", "host": "Hf", "guest": "Al", "share": 0.1, "nitrogen": 0}, "what": "one periodic stack of amorphous Hf₀.₉Al₀.₁O₁.₉₅ and InAlAs₂(001), with two interfaces", "formula": "Al28Hf40In24As40O98", "method": "A stack is periodic, with two abrupt interfaces on InAlAs₂(001), and has no native oxide, interlayer, hydrogen or fixed charge. Both of the channel's faces end in Al and In. The insulator has just enough extra anions to take the electrons of the faces' cut bonds. The channel is an unstrained, ordered cell of eight atoms, and not a random alloy. The insulator was melted and quenched between the faces by the learned potential PET-MAD, with every mass set to 25 u, under restraints that keep the channel whole, its back bonds free of anions, the anions apart and the film unpolarised. Then r²SCAN relaxed it for up to about eight steps at one k-point, with the channel's inner planes held, and lined up the two sides by the potentials at their atoms. The insulator's edges are medians over 6 cells of the glass alone, which PET-MAD quenched and r²SCAN relaxed. They are from PBE0 with 1/ε∞ of exact exchange, in one snapshot of PET-MAD's zero-point and 300 K vibrations. The channel's edges are HSE06's at r²SCAN's lattice, with the valence edge raised as spin–orbit coupling raises r²SCAN's. The code is our DFT code, but for the channel's lattice and spin–orbit shift and the glass's ε∞, which are VASP's.", "check_against_measurements": {"summary": "This method failed its check, against internal photoemission from one group on 12 channels and photoemission from seven groups on silicon. Between channels, a change in the insulator's conduction edge over the channel's valence edge was 0.68 eV off (root mean square), where 0.5 was allowed and predicting no change gives 0.70. A change of insulator was 0.69 eV off for electrons, against 0.64, and 0.87 for holes, against 0.92. Without silica, both were about twice as far off as predicting no change. Against internal photoemission, the conduction edges of insulators other than silica lay 0.5 eV too low on silicon, on average, and 0.5 eV too high on germanium. Barriers for holes were 0.7 eV too high on average, and Al₂O₃'s and HfO₂'s on silicon 0.9 to 2.3 eV too high. Nine of the alloy channels weren't compared, SiGe among them. The channel's gap, which the barrier for electrons subtracts, is unchecked, as are the density, the permittivity and the bonds.", "properties": {}}, "caveats": ["The potential feels no long-range field, and it sets where the ions near the interface end up, and so the interface's dipole. Melting eight pairs again in r²SCAN moved their mean barriers by up to 0.7 eV, and the standard errors leave that out.", "A stack has a gap if r²SCAN gives it over 0.3 eV at its one k-point. The others are averaged in, and the mean is unsound if they are the majority.", "By our own rule, a cell is partly crystallised if its cations' strongest Bragg peak is over half a perfect crystal's. Glassy ones have 0.15 to 0.4 of it, and some lie between.", "The hybrid's gaps of these glasses can miss those of real films by about 2 eV either way. Silica's is 9.9 eV against a measured 8.9 (Afanas'ev and Stesmans, 2000)."], "this_stack": {"electron_barrier_ev": 1.759, "hole_barrier_ev": 2.946, "r2scan_gap_at_one_k_point_ev": 1.586}, "mean_of_all_stacks": {"electron_barrier_ev": 1.857, "hole_barrier_ev": 2.849, "percent_with_a_gap": 100.0}, "partly_crystallised": false, "strongest_bragg_peak_of_the_cations": 0.241, "mean_atom_of_the_channel_faces": {"bonds_to_insulator_anions": 2.125, "bonds_to_insulator_cations": 0.25, "bonds_along_the_face": 0.0, "share_with_under_four_bonds": 0.0}, "largest_force_left_ev_angstrom": 0.041, "quench_ps": 13.8, "structure_from_learned_potential": {"lattice_angstrom": [[11.771, 0.0, 0.0], [0.0, 11.771, 0.0], [0.0, 0.0, 30.256]], "sites_fractional": [["Al", 0.0405, 0.0328, 0.492], ["In", 0.2605, 0.2385, 0.4737], ["Al", 0.0685, 0.5394, 0.4863], ["In", 0.2895, 0.7975, 0.4778], ["Al", 0.5398, 0.9541, 0.5049], ["In", 0.7093, 0.2029, 0.4928], ["Al", 0.5326, 0.5243, 0.4904], ["In", 0.7672, 0.726, 0.4904], ["As", 0.1223, 0.3793, 0.4369], ["As", 0.4134, 0.116, 0.4382], ["As", 0.1185, 0.892, 0.4377], ["As", 0.4047, 0.6337, 0.4377], ["As", 0.6167, 0.37, 0.4446], ["As", 0.8923, 0.1326, 0.4432], ["As", 0.6351, 0.8642, 0.4409], ["As", 0.9068, 0.6161, 0.4393], ["Al", 0.9985, 0.2526, 0.3903], ["In", 0.2607, 0.0128, 0.3888], ["Al", 0.0047, 0.7548, 0.3903], ["In", 0.2597, 0.5094, 0.3897], ["Al", 0.501, 0.2535, 0.3897], ["In", 0.7591, 0.0047, 0.3921], ["Al", 0.5126, 0.7558, 0.3888], ["In", 0.7548, 0.4972, 0.3923], ["As", 0.1142, 0.125, 0.3404], ["As", 0.3858, 0.375, 0.3404], ["As", 0.1142, 0.625, 0.3404], ["As", 0.3858, 0.875, 0.3404], ["As", 0.6142, 0.125, 0.3404], ["As", 0.8858, 0.375, 0.3404], ["As", 0.6142, 0.625, 0.3404], ["As", 0.8858, 0.875, 0.3404], ["Al", 0.0, 0.0, 0.2918], ["In", 0.25, 0.25, 0.2918], ["Al", 0.0, 0.5, 0.2918], ["In", 0.25, 0.75, 0.2918], ["Al", 0.5, 0.0, 0.2918], ["In", 0.75, 0.25, 0.2918], ["Al", 0.5, 0.5, 0.2918], ["In", 0.75, 0.75, 0.2918], ["As", 0.1142, 0.375, 0.2431], ["As", 0.3858, 0.125, 0.2431], ["As", 0.1142, 0.875, 0.2431], ["As", 0.3858, 0.625, 0.2431], ["As", 0.6142, 0.375, 0.2431], ["As", 0.8858, 0.125, 0.2431], ["As", 0.6142, 0.875, 0.2431], ["As", 0.8858, 0.625, 0.2431], ["Al", 0.0, 0.25, 0.1945], ["In", 0.25, 0.0, 0.1945], ["Al", 0.0, 0.75, 0.1945], ["In", 0.25, 0.5, 0.1945], ["Al", 0.5, 0.25, 0.1945], ["In", 0.75, 0.0, 0.1945], ["Al", 0.5, 0.75, 0.1945], ["In", 0.75, 0.5, 0.1945], ["As", 0.1142, 0.125, 0.1459], ["As", 0.3858, 0.375, 0.1459], ["As", 0.1142, 0.625, 0.1459], ["As", 0.3858, 0.875, 0.1459], ["As", 0.6142, 0.125, 0.1459], ["As", 0.8858, 0.375, 0.1459], ["As", 0.6142, 0.625, 0.1459], ["As", 0.8858, 0.875, 0.1459], ["Al", 0.9982, 0.0037, 0.0973], ["In", 0.2553, 0.2431, 0.0966], ["Al", 0.9957, 0.506, 0.0976], ["In", 0.2348, 0.7649, 0.0965], ["Al", 0.5007, 0.0044, 0.093], ["In", 0.7449, 0.2512, 0.0997], ["Al", 0.4972, 0.506, 0.1001], ["In", 0.7392, 0.7576, 0.0958], ["As", 0.1114, 0.3724, 0.0533], ["As", 0.3938, 0.1355, 0.0407], ["As", 0.1123, 0.898, 0.0437], ["As", 0.3795, 0.6328, 0.0554], ["As", 0.6094, 0.3778, 0.0548], ["As", 0.8665, 0.1154, 0.0519], ["As", 0.613, 0.8806, 0.04], ["As", 0.8741, 0.6287, 0.05], ["Al", 0.9753, 0.2542, 0.0115], ["In", 0.2702, 0.0021, 0.9898], ["Al", 0.9788, 0.7674, 0.0037], ["In", 0.27, 0.4777, 0.0124], ["Al", 0.5018, 0.2858, 0.9952], ["In", 0.777, 0.983, 0.9891], ["Al", 0.465, 0.7641, 0.0017], ["In", 0.7514, 0.4833, 0.0048], ["O", 0.1774, 0.764, 0.8123], ["Hf", 0.446, 0.4135, 0.6022], ["O", 0.0787, 0.6697, 0.9875], ["O", 0.5545, 0.8545, 0.5523], ["Hf", 0.1247, 0.3693, 0.8491], ["O", 0.1037, 0.6122, 0.6853], ["Hf", 0.8913, 0.589, 0.8695], ["Hf", 0.9651, 0.5592, 0.6482], ["Hf", 0.3838, 0.8989, 0.5791], ["O", 0.8499, 0.6787, 0.6724], ["O", 0.8001, 0.4918, 0.6407], ["O", 0.6317, 0.8627, 0.8016], ["O", 0.2773, 0.5269, 0.5911], ["O", 0.9359, 0.4862, 0.7096], ["Hf", 0.8775, 0.8768, 0.8964], ["O", 0.4155, 0.1909, 0.8622], ["Hf", 0.3451, 0.2968, 0.6926], ["O", 0.9551, 0.5224, 0.9263], ["O", 0.8931, 0.3615, 0.9862], ["Al", 0.2112, 0.1532, 0.5636], ["O", 0.3956, 0.2199, 0.7641], ["O", 0.431, 0.1358, 0.683], ["O", 0.671, 0.2873, 0.8452], ["O", 0.301, 0.9106, 0.8769], ["Hf", 0.1912, 0.6593, 0.5596], ["O", 0.7005, 0.831, 0.6697], ["Hf", 0.1381, 0.8503, 0.8697], ["Hf", 0.0813, 0.1345, 0.9149], ["Hf", 0.5105, 0.5549, 0.7429], ["O", 0.5409, 0.4087, 0.7838], ["O", 0.2148, 0.7492, 0.9138], ["Hf", 0.7601, 0.9864, 0.7806], ["Hf", 0.8693, 0.8383, 0.6935], ["O", 0.8913, 0.7319, 0.5388], ["Hf", 0.738, 0.7298, 0.8052], ["Hf", 0.9763, 0.8339, 0.5748], ["O", 0.4981, 0.4143, 0.8809], ["O", 0.7127, 0.0779, 0.6282], ["O", 0.4102, 0.3957, 0.9782], ["O", 0.8072, 0.9137, 0.5878], ["O", 0.4707, 0.503, 0.5426], ["O", 0.5014, 0.0102, 0.615], ["O", 0.3846, 0.4605, 0.713], ["Hf", 0.7824, 0.3999, 0.6956], ["O", 0.2878, 0.0543, 0.5952], ["O", 0.0293, 0.7975, 0.7253], ["Hf", 0.3953, 0.7891, 0.9089], ["O", 0.1701, 0.1941, 0.8514], ["O", 0.1173, 0.2266, 0.5991], ["O", 0.5304, 0.274, 0.5824], ["Hf", 0.1742, 0.393, 0.5812], ["O", 0.9399, 0.1271, 0.6329], ["Hf", 0.526, 0.6666, 0.5696], ["Al", 0.4215, 0.7817, 0.6809], ["O", 0.6985, 0.2545, 0.6776], ["O", 0.2679, 0.5363, 0.9469], ["Hf", 0.6513, 0.3577, 0.9094], ["O", 0.0363, 0.955, 0.9062], ["O", 0.8074, 0.389, 0.7668], ["Al", 0.5531, 0.9483, 0.8384], ["O", 0.8068, 0.216, 0.5492], ["O", 0.9928, 0.867, 0.6447], ["O", 0.273, 0.8621, 0.6335], ["Hf", 0.0212, 0.1402, 0.805], ["O", 0.3831, 0.6329, 0.8749], ["O", 0.6272, 0.0667, 0.7489], ["O", 0.2935, 0.7024, 0.6942], ["O", 0.5231, 0.8723, 0.8854], ["O", 0.3556, 0.7295, 0.5557], ["O", 0.0033, 0.7306, 0.8876], ["Hf", 0.076, 0.2633, 0.6636], ["O", 0.1346, 0.5363, 0.7775], ["O", 0.9579, 0.142, 0.868], ["O", 0.6215, 0.6326, 0.5129], ["O", 0.8828, 0.84, 0.9686], ["O", 0.6288, 0.0643, 0.5207], ["O", 0.7847, 0.7326, 0.8705], ["Hf", 0.3015, 0.0214, 0.663], ["O", 0.0614, 0.6793, 0.6095], ["O", 0.2014, 0.9279, 0.7071], ["O", 0.6292, 0.6035, 0.7937], ["O", 0.662, 0.0503, 0.8403], ["Hf", 0.1209, 0.9011, 0.7618], ["O", 0.0311, 0.0379, 0.7543], ["O", 0.8119, 0.8183, 0.7576], ["Hf", 0.6951, 0.4379, 0.8107], ["O", 0.7445, 0.4959, 0.8711], ["O", 0.4202, 0.9254, 0.7057], ["O", 0.5389, 0.5543, 0.6227], ["Hf", 0.4424, 0.5197, 0.9291], ["O", 0.8447, 0.1376, 0.7993], ["Hf", 0.2314, 0.5432, 0.7208], ["Hf", 0.4675, 0.0609, 0.7467], ["Hf", 0.3013, 0.073, 0.8558], ["Hf", 0.6468, 0.8948, 0.6108], ["O", 0.4811, 0.678, 0.9538], ["Hf", 0.1198, 0.6137, 0.9296], ["Hf", 0.7841, 0.1493, 0.8645], ["O", 0.1731, 0.6454, 0.4945], ["O", 0.2894, 0.4101, 0.8282], ["Hf", 0.429, 0.3188, 0.8214], ["O", 0.243, 0.0825, 0.9243], ["O", 0.1476, 0.9919, 0.8237], ["O", 0.9636, 0.4413, 0.843], ["O", 0.3006, 0.3393, 0.6295], ["O", 0.9245, 0.2657, 0.6982], ["O", 0.377, 0.8618, 0.9728], ["O", 0.83, 0.0019, 0.7167], ["Hf", 0.5623, 0.1808, 0.6335], ["O", 0.6589, 0.5119, 0.7091], ["O", 0.4811, 0.7912, 0.626], ["Hf", 0.2602, 0.6086, 0.8255], ["O", 0.1407, 0.8248, 0.5549], ["O", 0.1482, 0.5374, 0.8686], ["O", 0.1552, 0.1126, 0.5117], ["O", 0.2709, 0.286, 0.5426], ["O", 0.4966, 0.3304, 0.6611], ["O", 0.8154, 0.2883, 0.9093], ["O", 0.8632, 0.9274, 0.8344], ["O", 0.0406, 0.16, 0.9757], ["Hf", 0.8215, 0.1361, 0.6793], ["Hf", 0.6753, 0.6449, 0.6585], ["O", 0.0509, 0.3057, 0.7905], ["O", 0.2101, 0.1604, 0.6824], ["O", 0.5328, 0.6905, 0.703], ["O", 0.5917, 0.2465, 0.9527], ["O", 0.3584, 0.6058, 0.7727], ["O", 0.0502, 0.414, 0.6309], ["O", 0.6232, 0.4875, 0.9515], ["O", 0.0825, 0.5006, 0.543], ["O", 0.6773, 0.7141, 0.5981], ["Al", 0.9322, 0.3718, 0.9288], ["Hf", 0.969, 0.4674, 0.7741], ["O", 0.4282, 0.0035, 0.8096], ["Hf", 0.852, 0.0817, 0.5787], ["O", 0.0671, 0.3182, 0.9111], ["O", 0.3861, 0.9368, 0.5131], ["O", 0.182, 0.3754, 0.7045], ["Hf", 0.14, 0.7786, 0.6675], ["O", 0.9723, 0.9949, 0.5421], ["O", 0.8713, 0.6026, 0.8009], ["O", 0.7919, 0.0184, 0.9195]]}, "structure_after_r2scan": {"lattice_angstrom": [[11.771, 0.0, 0.0], [0.0, 11.771, 0.0], [0.0, 0.0, 30.256]], "sites_fractional": [["Al", 0.0217, 0.022, 0.4886], ["In", 0.2458, 0.2258, 0.4756], ["Al", 0.0568, 0.5317, 0.4846], ["In", 0.2807, 0.7871, 0.4792], ["Al", 0.5353, 0.9452, 0.5064], ["In", 0.7044, 0.2081, 0.4876], ["Al", 0.5217, 0.5183, 0.4889], ["In", 0.7582, 0.716, 0.4933], ["As", 0.1169, 0.3721, 0.4365], ["As", 0.4081, 0.116, 0.4397], ["As", 0.1156, 0.8856, 0.4371], ["As", 0.3975, 0.6301, 0.4371], ["As", 0.6087, 0.3698, 0.4413], ["As", 0.8852, 0.1319, 0.4399], ["As", 0.6313, 0.8571, 0.442], ["As", 0.8998, 0.6169, 0.4389], ["Al", 0.9962, 0.2499, 0.3888], ["In", 0.258, 0.0089, 0.3897], ["Al", 0.0024, 0.7522, 0.39], ["In", 0.255, 0.5041, 0.3901], ["Al", 0.4948, 0.2495, 0.389], ["In", 0.7531, 0.9986, 0.3922], ["Al", 0.5089, 0.7523, 0.3893], ["In", 0.753, 0.497, 0.3917], ["As", 0.1142, 0.125, 0.3404], ["As", 0.3858, 0.375, 0.3404], ["As", 0.1142, 0.625, 0.3404], ["As", 0.3858, 0.875, 0.3404], ["As", 0.6142, 0.125, 0.3404], ["As", 0.8858, 0.375, 0.3404], ["As", 0.6142, 0.625, 0.3404], ["As", 0.8858, 0.875, 0.3404], ["Al", 0.0, 0.0, 0.2918], ["In", 0.25, 0.25, 0.2918], ["Al", 0.0, 0.5, 0.2918], ["In", 0.25, 0.75, 0.2918], ["Al", 0.5, 0.0, 0.2918], ["In", 0.75, 0.25, 0.2918], ["Al", 0.5, 0.5, 0.2918], ["In", 0.75, 0.75, 0.2918], ["As", 0.1142, 0.375, 0.2431], ["As", 0.3858, 0.125, 0.2431], ["As", 0.1142, 0.875, 0.2431], ["As", 0.3858, 0.625, 0.2431], ["As", 0.6142, 0.375, 0.2431], ["As", 0.8858, 0.125, 0.2431], ["As", 0.6142, 0.875, 0.2431], ["As", 0.8858, 0.625, 0.2431], ["Al", 0.0, 0.25, 0.1945], ["In", 0.25, 0.0, 0.1945], ["Al", 0.0, 0.75, 0.1945], ["In", 0.25, 0.5, 0.1945], ["Al", 0.5, 0.25, 0.1945], ["In", 0.75, 0.0, 0.1945], ["Al", 0.5, 0.75, 0.1945], ["In", 0.75, 0.5, 0.1945], ["As", 0.1142, 0.125, 0.1459], ["As", 0.3858, 0.375, 0.1459], ["As", 0.1142, 0.625, 0.1459], ["As", 0.3858, 0.875, 0.1459], ["As", 0.6142, 0.125, 0.1459], ["As", 0.8858, 0.375, 0.1459], ["As", 0.6142, 0.625, 0.1459], ["As", 0.8858, 0.875, 0.1459], ["Al", 0.9969, 0.0044, 0.0971], ["In", 0.2543, 0.2429, 0.0965], ["Al", 0.9968, 0.5042, 0.097], ["In", 0.2352, 0.7635, 0.0965], ["Al", 0.5005, 0.0021, 0.093], ["In", 0.7437, 0.2523, 0.1], ["Al", 0.4979, 0.5048, 0.0996], ["In", 0.741, 0.7553, 0.0952], ["As", 0.1066, 0.3668, 0.0511], ["As", 0.3909, 0.1301, 0.0402], ["As", 0.1102, 0.8966, 0.0433], ["As", 0.3766, 0.628, 0.0543], ["As", 0.6072, 0.3751, 0.0532], ["As", 0.8583, 0.1099, 0.0518], ["As", 0.6073, 0.8753, 0.0387], ["As", 0.8771, 0.627, 0.0474], ["Al", 0.9664, 0.2467, 0.0107], ["In", 0.2669, 0.9959, 0.9885], ["Al", 0.9755, 0.772, 0.0011], ["In", 0.2698, 0.47, 0.0115], ["Al", 0.4987, 0.277, 0.9947], ["In", 0.7665, 0.9813, 0.9875], ["Al", 0.458, 0.7579, 0.9997], ["In", 0.7505, 0.4801, 0.0037], ["O", 0.1636, 0.7525, 0.8077], ["Hf", 0.4259, 0.4018, 0.6011], ["O", 0.079, 0.6906, 0.9773], ["O", 0.541, 0.8442, 0.5526], ["Hf", 0.1138, 0.3541, 0.845], ["O", 0.0909, 0.5977, 0.6875], ["Hf", 0.8844, 0.5772, 0.8676], ["Hf", 0.9523, 0.5486, 0.6494], ["Hf", 0.3653, 0.8891, 0.5783], ["O", 0.8352, 0.6624, 0.6755], ["O", 0.7853, 0.4797, 0.6403], ["O", 0.6217, 0.8526, 0.7979], ["O", 0.2668, 0.5144, 0.5866], ["O", 0.9264, 0.4587, 0.7071], ["Hf", 0.8683, 0.866, 0.8956], ["O", 0.4071, 0.1751, 0.8609], ["Hf", 0.336, 0.2882, 0.6948], ["O", 0.9504, 0.51, 0.9245], ["O", 0.8858, 0.3538, 0.9843], ["Al", 0.1838, 0.1412, 0.5651], ["O", 0.3868, 0.2126, 0.7631], ["O", 0.4169, 0.1256, 0.6826], ["O", 0.6623, 0.2758, 0.8444], ["O", 0.2849, 0.8997, 0.8796], ["Hf", 0.1741, 0.6495, 0.5583], ["O", 0.6859, 0.8124, 0.6698], ["Hf", 0.1275, 0.8378, 0.8654], ["Hf", 0.0699, 0.1227, 0.9136], ["Hf", 0.4993, 0.5461, 0.7447], ["O", 0.5302, 0.4006, 0.7851], ["O", 0.2155, 0.7097, 0.8938], ["Hf", 0.7496, 0.9801, 0.7766], ["Hf", 0.8562, 0.8254, 0.6929], ["O", 0.8848, 0.7077, 0.541], ["Hf", 0.7312, 0.724, 0.8051], ["Hf", 0.9557, 0.8278, 0.5733], ["O", 0.4926, 0.3984, 0.8809], ["O", 0.6799, 0.0577, 0.6206], ["O", 0.4067, 0.3863, 0.977], ["O", 0.7801, 0.8866, 0.5838], ["O", 0.4606, 0.4899, 0.5406], ["O", 0.4703, 0.9966, 0.6158], ["O", 0.375, 0.4525, 0.7141], ["Hf", 0.7671, 0.3807, 0.6933], ["O", 0.262, 0.0403, 0.5944], ["O", 0.0169, 0.7831, 0.7228], ["Hf", 0.388, 0.7742, 0.9063], ["O", 0.1595, 0.1794, 0.8481], ["O", 0.098, 0.2178, 0.6022], ["O", 0.5022, 0.2563, 0.5806], ["Hf", 0.1569, 0.3841, 0.5808], ["O", 0.9022, 0.0831, 0.6151], ["Hf", 0.5094, 0.6527, 0.5695], ["Al", 0.4084, 0.7691, 0.6809], ["O", 0.6881, 0.2389, 0.6685], ["O", 0.2634, 0.5294, 0.9457], ["Hf", 0.647, 0.346, 0.9091], ["O", 0.0287, 0.9431, 0.9033], ["O", 0.7936, 0.3771, 0.7643], ["Al", 0.5423, 0.9375, 0.8348], ["O", 0.7941, 0.2154, 0.5445], ["O", 0.9754, 0.8493, 0.643], ["O", 0.2557, 0.8483, 0.6321], ["Hf", 0.008, 0.124, 0.8033], ["O", 0.3923, 0.614, 0.873], ["O", 0.6111, 0.0549, 0.7469], ["O", 0.2804, 0.692, 0.6943], ["O", 0.5105, 0.8582, 0.8808], ["O", 0.339, 0.7209, 0.5518], ["O", 0.9945, 0.7205, 0.8845], ["Hf", 0.0751, 0.2666, 0.6667], ["O", 0.122, 0.5202, 0.7791], ["O", 0.9476, 0.128, 0.8658], ["O", 0.6087, 0.6257, 0.5122], ["O", 0.873, 0.8392, 0.9674], ["O", 0.6425, 0.0471, 0.5202], ["O", 0.7772, 0.7211, 0.8698], ["Hf", 0.2877, 0.0102, 0.6618], ["O", 0.054, 0.6641, 0.6108], ["O", 0.1852, 0.92, 0.7053], ["O", 0.6271, 0.5944, 0.7915], ["O", 0.649, 0.0407, 0.8369], ["Hf", 0.1077, 0.8852, 0.7598], ["O", 0.0033, 0.0128, 0.7552], ["O", 0.8073, 0.8134, 0.7576], ["Hf", 0.6865, 0.4262, 0.81], ["O", 0.7375, 0.4854, 0.8697], ["O", 0.4065, 0.913, 0.7044], ["O", 0.5188, 0.5399, 0.6217], ["Hf", 0.443, 0.5105, 0.9285], ["O", 0.8321, 0.1271, 0.7974], ["Hf", 0.2225, 0.5365, 0.7239], ["Hf", 0.4524, 0.0498, 0.7457], ["Hf", 0.2898, 0.0609, 0.856], ["Hf", 0.627, 0.8772, 0.6126], ["O", 0.4773, 0.6712, 0.9523], ["Hf", 0.1133, 0.5978, 0.9273], ["Hf", 0.7732, 0.1344, 0.8631], ["O", 0.1613, 0.6371, 0.4925], ["O", 0.2808, 0.3974, 0.8284], ["Hf", 0.4213, 0.3084, 0.8229], ["O", 0.2333, 0.0772, 0.9237], ["O", 0.1402, 0.9788, 0.8204], ["O", 0.9505, 0.4266, 0.8403], ["O", 0.2798, 0.3347, 0.6316], ["O", 0.914, 0.2406, 0.6873], ["O", 0.3652, 0.8498, 0.9696], ["O", 0.8093, 0.9919, 0.7092], ["Hf", 0.5406, 0.1684, 0.6322], ["O", 0.6405, 0.491, 0.7073], ["O", 0.4623, 0.7765, 0.6248], ["Hf", 0.2502, 0.6007, 0.8299], ["O", 0.1209, 0.8145, 0.5529], ["O", 0.1331, 0.5187, 0.8668], ["O", 0.1318, 0.1021, 0.5121], ["O", 0.2494, 0.2713, 0.5437], ["O", 0.4803, 0.3199, 0.6596], ["O", 0.8094, 0.2765, 0.9072], ["O", 0.8463, 0.9197, 0.8344], ["O", 0.0236, 0.1526, 0.9729], ["Hf", 0.8103, 0.1155, 0.6655], ["Hf", 0.6622, 0.626, 0.6587], ["O", 0.0366, 0.2896, 0.7871], ["O", 0.2009, 0.1521, 0.6832], ["O", 0.5187, 0.6765, 0.7022], ["O", 0.588, 0.2356, 0.9523], ["O", 0.3452, 0.5968, 0.7748], ["O", 0.0405, 0.41, 0.6302], ["O", 0.62, 0.4798, 0.9493], ["O", 0.0692, 0.4909, 0.5409], ["O", 0.659, 0.6953, 0.5985], ["Al", 0.9257, 0.3589, 0.9271], ["Hf", 0.9572, 0.4562, 0.7725], ["O", 0.4138, 0.9895, 0.808], ["Hf", 0.7994, 0.058, 0.5632], ["O", 0.0578, 0.3052, 0.9074], ["O", 0.38, 0.9322, 0.5123], ["O", 0.1735, 0.3689, 0.7075], ["Hf", 0.1261, 0.7638, 0.6665], ["O", 0.9341, 0.9709, 0.5314], ["O", 0.8642, 0.5939, 0.7992], ["O", 0.7803, 0.0096, 0.9173]]}, "definitions": "The barrier for holes is the channel's valence edge less the insulator's, and that for electrons is the insulator's conduction edge less the channel's. By our own rule, the glass's valence edge passes over one filled level for every 20 anions, which in oxides usually puts it 0.2 to 0.7 eV under the highest, and with nitrogen can put it further. Its conduction edge passes over up to as many empty levels that are spread over fewer than ten atoms.", "run_times": ["r²SCAN and HSE06 on the channel's crystal in our DFT code (8 atoms): 322 s on 16 vCPUs (Intel Xeon).", "melt, quench and vibrations of the glass with PET-MAD, 6 runs (103 atoms): 2,058 to 2,235 s each on 4 vCPUs (AMD EPYC).", "r²SCAN relaxation of the glass in our DFT code, 6 runs (103 atoms): 117 to 565 s each on 16 vCPUs (AMD EPYC, Intel Xeon).", "levels of the glass in our DFT code, once with HSE06 and twice with dielectric-dependent PBE0, 6 runs (103 atoms): 446 to 1,844 s each on 16 vCPUs (AMD EPYC, Intel Xeon).", "melt and quench of the insulator on the channel with PET-MAD, 10 runs (230 atoms): 615 to 1,079 s each on 16 vCPUs (AMD EPYC, Intel Xeon).", "r²SCAN relaxation of the stack in our DFT code, 10 runs (230 atoms): 261 to 886 s each on 16 vCPUs (AMD EPYC, Intel Xeon)."]}